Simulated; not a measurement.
{"subject": "Segregation of H as an interstitial to the metastable form of the coincidence interface of C54 TiSi2(001) with N-terminated wurtzite AlN(000-1)", "series": ["Guests as interstitials at the metastable form of the coincidence interface of C54 TiSi2(001) with N-terminated wurtzite AlN(000-1), in which the guest changes", "H as an interstitial at the interfaces of TiSi2 (C54), in which the other material or the faces that meet changes"], "method": "Plane-wave PAW r²SCAN, at a cutoff of 510 eV, with no spin–orbit coupling, zero-point energy or entropy. The periodic cell has 153 sites and one guest for every 0.79 nm² of the interface, 9.5 Å from its images. Its size is fixed, and its second interface, whose atoms are held, is 14.9 Å away across the TiSi2. The learned potential PET-MAD proposed forms at the interface from 66 starts. r²SCAN relaxed 7 of those forms, mostly the likeliest to be lowest. The perfect crystal, in a cell of 96 sites, was searched likewise. The potential also started the guest on the host's sites, with that atom pushed into a hole or onto the face, and in further holes. Forms that DFT found lower from those are included. Throughout, the perfect crystal included, the guest is an added atom. It may prefer another sort of site, which isn't compared here. A guest beside a vacancy wasn't tried, and a large one may lie lower there. Nor was it tried on the sites of the AlN or inside that, where it may lie lower. Relaxations ran to 0.015 eV/Å, looser than the program's default, on 6 k-points with a Gaussian smearing of 0.25 eV. Each energy is a single point on 31 k-points, at a smearing of 0.15 eV, with a search for lower electronic states, extrapolated to no smearing. In those the program solves a few k-points and interpolates to the rest, which isn't its default, and the search's trials take a coarser mesh. The other cells' meshes are about as dense. The other methods are such single points on r²SCAN's lowest structures, scaled to their own volume of TiSi2: PBEsol (480 eV, lengths × 0.996) and RPBE (480 eV, lengths × 1.0114). Neighbours are an element's atoms up to 1.25 times as far as its nearest. A segregation energy is a form's energy less that of the guest's lowest form in the perfect crystal, so a negative one means that the interface binds it. Whether the guest would dissolve or precipitate isn't tested.", "known_errors": "In our tests on 6 cases at interfaces, twice the area moved the lowest segregation energy by 0.04 eV on average (8% of the mean size, and at most 0.11 eV), and the change in the work of separation by 0.07 eV on average (8% of the mean size, and at most 0.18 eV). Harder searches on other potentials found a form over 0.05 eV lower, in the bulk or at the interface, in none of 20 random cases, and on the faces in 4 of 20. None of those tests had a compound wire or SiO2. An added guest in a conducting compound has many forms. ", "lab_check": "Too few measurements could be compared to pass or fail our segregation energies at interfaces. Against the only one, a loosely measured enthalpy at Al's interface with Al₂O₃, r²SCAN bound the guest too weakly, by 57% of the measured size.", "clean_interface": {"method": "r²SCAN", "surface_cells_of_wire_and_partner": [4, 9], "angle_between_their_shortest_lattice_vectors_deg": 0.1, "wire_strain_percent": 0, "partner_principal_strains_percent": [2.5, 1.9], "wire_thickness_A": 14.9, "partner_thickness_A": 10.2, "wire_atoms_in_a_full_layer": 12, "wire_atoms_added_at_the_interface": -3, "wires_outer_layers": [{"atoms": 9, "spacing_from_the_partners_first_layer_A": 1.87}], "pairs_across_the_interface": {"Si-Al": {"shortest_A": 2.66, "within_2.78_A": {"pairs_per_nm2": 3.8, "mean_A": 2.71}}, "Si-N": {"shortest_A": 1.8, "within_2.18_A": {"pairs_per_nm2": 7.6, "mean_A": 1.87}}, "Ti-Al": {"shortest_A": 2.87, "within_3.37_A": {"pairs_per_nm2": 10.2, "mean_A": 3.08}}, "Ti-N": {"shortest_A": 2.07, "within_2.77_A": {"pairs_per_nm2": 3.8, "mean_A": 2.09}}}, "work_of_separation_J_m2": 3.41, "parted_face": "The faces keep the interface's own arrangement or number of atoms, so they aren't both perfect.", "work_of_adhesion_against_a_perfect_face_J_m2": 3.21, "work_of_parting_one_layer_within_the_wire_J_m2": 2.77, "found_by": "learned potentials' searches over translations and the number of the wire's formula units, with the lowest forms relaxed in r²SCAN. The orientation and termination were chosen, and the interface was kept sharp."}, "doubts": ["Some of these results are doubtful; see the notes after them."], "in_the_perfect_crystal": [{"form": "interstitial", "r²SCAN": {"nearest_site_of_the_clean_cell_A": 1.62, "guest_to_neighbours_A": {"Si": [1.79, 1.82], "Ti": [1.82, 1.85]}, "guest_Voronoi_volume_A3": 8.0, "largest_move_of_the_host_A": 0.18, "guest_Bader_charge_e": -0.68}}], "at_the_interface": [{"form": "interstitial, 1.2 Å from the plane", "such_places_per_nm2": 1.27, "r²SCAN": {"nearest_site_of_the_clean_cell_A": 1.52, "guest_to_neighbours_A": {"Si": [1.79], "Ti": [1.84, 2.15]}, "guest_Voronoi_volume_A3": 12.3, "largest_move_of_the_host_A": 0.28, "guest_Bader_charge_e": -0.66, "segregation_energy_eV": -0.91}}, {"form": "interstitial, 1.2 Å from the plane", "such_places_per_nm2": 1.27, "r²SCAN": {"nearest_site_of_the_clean_cell_A": 1.84, "guest_to_neighbours_A": {"Ti": [1.86, 2.0, 2.12], "Si": [2.33, 2.74]}, "guest_Voronoi_volume_A3": 11.6, "largest_move_of_the_host_A": 0.23, "guest_Bader_charge_e": -0.59, "segregation_energy_eV": -0.84}}, {"form": "interstitial, 1.1 Å from the plane", "such_places_per_nm2": 1.27, "r²SCAN": {"nearest_site_of_the_clean_cell_A": 1.69, "guest_to_neighbours_A": {"Si": [1.7], "Ti": [1.8]}, "guest_Voronoi_volume_A3": 12.6, "largest_move_of_the_host_A": 0.07, "guest_Bader_charge_e": -0.63, "segregation_energy_eV": -0.54}}, {"form": "interstitial, 0.8 Å from the plane", "such_places_per_nm2": 1.27, "r²SCAN": {"nearest_site_of_the_clean_cell_A": 1.69, "guest_to_neighbours_A": {"Si": [1.57], "Ti": [1.9]}, "guest_Voronoi_volume_A3": 10.2, "largest_move_of_the_host_A": 0.3, "guest_Bader_charge_e": -0.74, "segregation_energy_eV": -0.43}}, {"form": "interstitial, 0.9 Å from the plane", "such_places_per_nm2": 1.27, "r²SCAN": {"nearest_site_of_the_clean_cell_A": 1.6, "guest_to_neighbours_A": {"Si": [1.55, 1.91]}, "guest_Voronoi_volume_A3": 11.9, "largest_move_of_the_host_A": 0.26, "guest_Bader_charge_e": -0.71, "segregation_energy_eV": -0.39}}, {"form": "interstitial, 0.3 Å from the plane", "such_places_per_nm2": 1.27, "r²SCAN": {"nearest_site_of_the_clean_cell_A": 1.68, "guest_to_neighbours_A": {"Ti": [1.7, 1.77], "Si": [1.78], "N": [2.32, 2.33, 2.34]}, "guest_Voronoi_volume_A3": 8.4, "largest_move_of_the_host_A": 0.12, "guest_Bader_charge_e": -0.66, "segregation_energy_eV": -0.31}}], "lowest_form": {"segregation_energy_eV": {"r²SCAN": -0.91, "PBEsol": -0.79, "RPBE": -0.84}, "agreement": "The methods agree on the sign. In r²SCAN, PBEsol and RPBE the interface binds the guest. They span 0.12 eV, or 13% of the largest."}, "cohesion": {"method": "The cell is parted between its two materials by 13 Å of vacuum, with a dipole correction, and relaxed. The change in the work of separation is the guest's energy on the faces less that in its lowest form at the interface (Rice and Wang's measure), so a positive one strengthens it and a negative one embrittles it. This is ideal brittle parting, with no plasticity, and it matters only as far as the guest gathers there. r²SCAN relaxed 11 of the potential's forms on the faces. The two materials stay joined at the cell's second interface.", "lab_check": "This sort missed its lab check, of the sign of a guest's effect on adhesion. With the guest in the lowest form that counted on either face, r²SCAN (in some cases r²SCAN+rVV10) had the right sign in 12 of 13 cases where it lowers a measured adhesion, and in 6 of 11 where it raises one (3 of 11 before we found values on oxides' faces unsound, and stopped counting them). With the guest kept on the wire's face those were 9 of 13 and 9 of 11. Most of the measurements are loose, and a bare face can be far more reactive than a real one.", "doubts": ["Some of these results are doubtful; see the notes after them."], "with_the_guest_on_the_face_of_the_wire": {"form": "added, in the outermost plane of the face of TiSi2, with an atom of Si pushed out of its site", "r²SCAN": {"site_without_the_guest": {"neighbours": "2 Si at a mean 2.41 Å and 4 Ti at a mean 2.75 Å"}, "guest_to_the_pushed_atom_A": 3.82, "guest_off_that_site_A": 1.52, "guest_to_neighbours_A": {"Ti": [1.84, 1.88]}, "largest_move_of_the_host_but_for_the_pushed_atom_A": 0.92, "guest_Bader_charge_e": -0.58, "change_in_work_function_eV": -0.02, "segregation_energy_eV": -1.14}, "change_in_work_of_separation_eV_per_guest": {"r²SCAN": -0.23, "PBEsol": -0.3, "RPBE": -0.33}, "at_this_coverage": {"r²SCAN": {"J_m2": -0.05, "percent_of_the_clean_work": -1.4}}, "agreement": "The methods agree on the sign. In r²SCAN, PBEsol and RPBE it lowers the work of this parting, which isn't the easiest. They span 0.10 eV, or 30% of the largest."}, "with_the_guest_on_the_face_of_the_other_material": {"form": "added, 1.2 Å beyond the outermost plane of the face of AlN", "r²SCAN": {"guest_to_neighbours_A": {"N": [1.02]}, "largest_move_of_the_host_A": 0.16, "guest_Bader_charge_e": 0.36, "change_in_work_function_eV": -0.32, "segregation_energy_eV": -2.98}, "change_in_work_of_separation_eV_per_guest": {"r²SCAN": -2.07, "PBEsol": -2.12, "RPBE": -2.07}, "at_this_coverage": {"r²SCAN": {"J_m2": -0.42, "percent_of_the_clean_work": -12.4}}, "agreement": "The methods agree on the sign. In r²SCAN, PBEsol and RPBE it lowers the work of separation of the interface. They span 0.05 eV, or 2% of the largest."}, "notes_on_the_results": {"doubts": ["In r²SCAN, PBEsol and RPBE, on the faces, the cell without the guest is magnetic, and the guest can change its moments.", "The clean TiSi2 parts more easily within itself, so this isn't where the joint would break, and its own atoms may also gain by staying on the other face.", "So its faces are metastable, and the value of a guest that disturbs them is unsure by up to about 0.4 eV."]}}, "structure": {"about": "The lowest form at the interface, relaxed in r²SCAN, in Å, from the guest outwards. The interface is normal to z.", "cell": [[9.515, 0.0, 0.0], [4.715, 8.265, 0.0], [0.858, 1.584, 25.104]], "atoms": "H 0.00 0.00 0.00; Si -1.05 1.42 0.26; Ti -0.51 -0.36 -1.73; Ti 0.72 -2.01 0.21; N -0.98 1.04 2.08; Al 0.66 0.17 2.63; Si 1.90 0.93 -1.87; N 0.67 -1.65 2.25; Si -1.96 -2.29 0.23; Si -0.43 2.48 -1.92; Si 2.74 1.61 0.22; N 2.25 1.11 1.99; Si 1.93 -1.69 -1.91; Si -2.82 0.95 -1.55; Si -0.40 -3.02 -1.88; Al -2.53 0.07 2.61; N -2.51 -1.76 2.00; Si -2.93 -1.56 -1.80; Ti -0.06 3.82 0.15; Al -0.89 -2.63 2.68; Si 3.47 -2.05 0.38; Al -0.96 2.88 2.73; Si 0.74 -1.00 -3.99; Si -1.69 0.34 -3.93; Al 2.22 -2.56 2.78; Ti 0.74 1.72 -3.98; N 0.58 3.81 2.16; Al 2.20 2.94 2.66; Ti 4.24 -0.26 -1.65; N 0.66 0.19 4.55; Ti 1.94 3.83 -1.76; Al 3.81 0.15 2.65; N -4.10 1.04 2.09; Ti -1.68 -2.36 -3.95; Si 3.11 0.34 -3.94; N -2.58 3.82 2.38; N -2.54 0.13 4.53; Si 4.25 2.48 -1.94; Si -1.62 3.14 -3.98; Al -0.95 1.05 5.13; Si 5.15 1.41 0.29; N -0.93 -2.61 4.60; Al 0.65 -1.66 5.11; Si 0.73 -3.75 -3.97; N -0.95 2.88 4.62; Al -4.09 -2.63 2.65; Ti 3.13 -2.39 -3.99; Ti 4.14 3.83 0.23; Si -4.01 -0.93 -3.94; Al 2.24 1.08 5.17; N 2.26 -2.59 4.66; N 2.21 2.89 4.58; N 3.83 3.79 2.28; Si 3.09 3.15 -3.96; N 3.81 0.17 4.56; Al -2.51 -1.69 5.14; Si 0.66 0.35 -6.11; Si -5.12 -3.00 -1.85; N -5.69 -1.68 2.18; Si -1.63 -0.98 -6.09; Al 0.64 3.81 5.12; Ti -1.68 1.75 -6.10; Ti 0.72 -2.39 -6.12; N -4.09 -2.60 4.57; Al 5.36 2.86 2.78; Al -4.11 1.04 5.18; Si -4.02 -3.78 -3.95; Al -2.55 3.81 5.15; Si 0.72 3.15 -6.10; Si 3.13 -0.99 -6.09; Ti 5.53 1.75 -3.93; Ti 3.07 1.76 -6.08; N -0.94 1.05 7.03; N 0.66 -1.66 7.01; Si -4.08 0.36 -6.08; Si -1.68 -3.76 -6.09; Al 3.79 3.81 5.15; N 2.25 1.08 7.09; Al 0.65 0.15 7.60; N -2.50 -1.67 7.03; Ti -4.03 -2.38 -6.07; N 5.38 2.86 4.66; Al -5.67 -1.66 5.14; Ti 6.64 3.81 -1.85; N 0.66 3.82 7.02; Al -2.51 0.14 7.64; Al -0.91 -2.60 7.58; Al -0.94 2.90 7.54; Si 6.97 4.14 0.61; Al 2.25 -2.59 7.51; N -4.11 1.06 7.09; Si -0.46 1.09 -8.25; N -2.54 3.82 7.04; Si -0.52 -1.71 -8.23; Ti 1.90 -0.33 -8.21; Al 2.23 2.91 7.65; Al 3.83 0.14 7.68; Ti -2.87 -0.31 -8.22; Si 1.84 2.42 -8.21; Si 5.48 3.13 -6.09; N 3.81 3.82 7.08; Al -4.08 -2.60 7.54; Si 1.95 -3.10 -8.25; Si -2.92 2.43 -8.25; N -5.66 -1.66 7.03; Si -2.81 -3.06 -8.22; Si 4.29 1.09 -8.18; Ti -0.47 -4.44 -8.21; N 0.66 0.14 9.50; Si -6.43 -3.79 -6.11; Al 5.40 2.91 7.65; N -2.51 0.14 9.54; N -0.90 -2.59 9.48; Si -5.26 -1.76 -8.18; N -0.94 2.90 9.41; N 2.25 -2.59 9.39; Al -0.92 1.10 10.07; Al 0.70 -1.70 10.02; N 2.22 2.92 9.62; N 3.83 0.13 9.63; Ti -0.51 -0.33 -10.38; Al 2.20 1.06 10.17; Al -2.52 -1.71 10.06; Si 1.88 1.06 -10.33; N -4.07 -2.60 9.40; Si 1.86 -1.72 -10.33; Si -0.58 2.41 -10.43; Ti -5.22 -4.47 -8.24; Al 0.56 3.87 10.06; Si -2.82 1.07 -10.37; Si -0.44 -3.06 -10.36; Si -2.92 -1.72 -10.34; Al -4.08 1.07 10.20; Al -2.44 3.89 10.04; Ti 4.26 -0.33 -10.23; Si 4.22 2.41 -10.32; N 5.42 2.92 9.61; Al 3.81 3.88 10.15; Ti 1.91 -4.46 -10.48; Ti -2.86 -4.45 -10.37; Al -5.67 -1.80 10.04; Si -5.20 -3.06 -10.38; Si 0.83 -0.93 -12.46; Ti 0.72 1.71 -12.50; Si -0.92 1.85 12.52; Si 3.11 0.33 -12.33; Ti -1.71 -2.38 -12.44; Si 1.37 -2.16 12.53; Ti 3.05 -2.34 -12.45; Si -3.14 -2.14 12.53; Si -4.18 -0.95 -12.44; Si -0.90 4.74 12.24; Si 3.04 2.98 -12.47; Ti 5.39 1.72 -12.44"}, "notes_on_the_results": {"doubts": ["The clean interface is only metastable. "]}, "run_times": ["relaxations with the learned potential PET-MAD, which propose the guest's sites, 4 runs (96 to 153 atoms): 211 to 433 s each on 16 vCPUs (AMD EPYC, Intel Xeon).", "r²SCAN relaxation, 14 runs (96 to 154 atoms): 71 to 621 s each on 8 vCPUs (AMD EPYC, Intel Xeon).", "r²SCAN single point, with a search for lower electronic states, in the DFT code, 2 runs (96 to 97 atoms): 318 to 368 s each on 8 vCPUs (AMD EPYC).", "PBEsol stresses of the perfect crystal, for its lattice, in the DFT code (6 atoms): 76 s on 16 vCPUs (AMD EPYC).", "PBEsol single point, with a search for lower electronic states, in the DFT code, 2 runs (96 to 97 atoms): 182 to 226 s each on 8 vCPUs (AMD EPYC).", "RPBE stresses of the perfect crystal, for its lattice, in the DFT code (6 atoms): 59 s on 16 vCPUs (AMD EPYC).", "RPBE single point, with a search for lower electronic states, in the DFT code, 2 runs (96 to 97 atoms): 148 to 230 s each on 8 vCPUs (AMD EPYC).", "r²SCAN single point, with a search for lower electronic states, in the DFT code, 7 runs (153 to 154 atoms): 513 to 1,595 s each on 16 vCPUs (AMD EPYC, Intel Xeon).", "PBEsol single point, with a search for lower electronic states, in the DFT code, 4 runs (154 atoms): 27 to 88 s each on one H100.", "PBEsol single point, with a search for lower electronic states, in the DFT code, 2 runs (153 atoms): 21 to 70 s each on one H200.", "RPBE single point, with a search for lower electronic states, in the DFT code, 4 runs (154 atoms): 21 to 83 s each on one H100.", "RPBE single point, with a search for lower electronic states, in the DFT code, 2 runs (153 atoms): 19 to 52 s each on one H200.", "r²SCAN relaxation (153 atoms): 28 s on one H200.", "r²SCAN relaxation, 19 runs (153 to 154 atoms): 21 to 54 s each on one H100.", "r²SCAN single point, with a search for lower electronic states, in the DFT code (153 atoms): 115 s on one H200.", "r²SCAN single point, with a search for lower electronic states, in the DFT code, 4 runs (154 atoms): 112 to 136 s each on one H100."]}